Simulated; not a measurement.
{"formula": "Er2B2O5Cl2", "space_group": "Pbam", "property": "relaxed structure and formation energy", "method": {"name": "r²SCAN", "program": "our DFT code", "known_error": "On compounds of trivalent lanthanides with 4f in the core in our tests, it missed measured volumes by 1.5% and five formation enthalpies by 0.1 eV per atom on average. Its competing phases and elements may have used any of our builds. Put on one zero, their energies agreed within 0.13 meV per atom in nine of ten, but about one magnetic run in fifty ended in another state."}, "notes": ["A learned potential took the relaxation's first steps, and DFT finished it. No distortion of lower symmetry was looked for, except any that an order of spins or orbitals brings, so the crystal may be unstable against one.", "The hull is built from a list of measured and predicted phases of these elements, in the same method. Most of those were relaxed by a learned potential and then loosely by DFT, which in a few left the potential's cell as it was.", "A label such as Er1 counts that element's sites, in the structure's order.", "Our list of phases has no other structure of this formula, so none was compared.", "Er is calculated as trivalent, with its 4f electrons held in the core, so their moment and levels are left out. Its PAW file is pslibrary's, regenerated with an added f projector that was set by agreement with VASP.", "Holding 4f in the core leaves false steps in formation energy from one lanthanide to the next. In our tests against measurement, and relative to La₂O₃, the sesquioxides in plain r²SCAN are bound too weakly by 0.4 eV for each Pr, 0.25 for Nd and 0.1 for Sm, and too strongly by up to 0.1 for Tb to Er and 0.2 for Tm. Gd's and Lu's, with 4f in the valence, are 0.15 and 0.2 too weak on that scale. The steps are smaller in alloys. The energy above the hull mostly cancels these steps. A frozen 4f shell overstates the lanthanides' contraction. In our r²SCAN tests against measured cells, insulators' volumes were typically 2% too large with Pr or Nd and 1 to 2% too small with Dy to Tm, against 0.5% too large with Y, La or Lu.", "The gap in r²SCAN is usually too narrow, but the 4f levels that are left out, above all Pr's and Tb's, can really lie inside a wide gap, and make the real one narrower still."], "values": {"formation_energy_eV_per_atom": -3.1, "energy_above_hull_meV_per_atom": 6, "band_gap_eV": 5.7, "gap_is_direct": true, "least_direct_gap_eV": 5.7, "density_g_per_cm3": 4.34, "volume_Å3_per_atom": 17.62, "magnetic_order_without_4f_moments": "none", "dimensions_of_bonding": 3, "is_polar": false, "nearest_neighbours_Å": {"B–O": 1.34, "Er–O": 2.15, "Er–Cl": 2.63}, "neighbours": {"Er1": "5 O at 2.23 to 2.49 Å and 2 Cl at 2.64 Å [ErO₅Cl₂ pentagonal bipyramid]", "Er2": "4 O at 2.15 to 2.25 Å and 2 Cl at 2.63 Å [ErO₄Cl₂ octahedron, angles 77 to 104°]", "B1 and B2": "3 O at 1.34 to 1.43 Å", "O1, O2, O3 and O5": "1 B at 1.34 to 1.36 Å and 2 Er at 2.15 to 2.30 Å", "O4": "2 B at 1.41 and 1.43 Å (127° apart) and 1 Er at 2.49 Å", "Cl1 and Cl2": "2 Er at 2.63 to 2.64 Å (169 to 173° apart)"}, "shortest_distances_of_other_pairs_Å": {"Er–B": 2.72, "Er–Er": 3.5}, "lowest_mixture_of_other_formulas": [{"formula": "ErBO3", "space_group": "C2/c", "share_of_atoms": 0.455, "formation_energy_eV_per_atom": -3.421, "structure_is_from": "the Materials Project"}, {"formula": "ErB3O6", "space_group": "Pnma", "share_of_atoms": 0.303, "formation_energy_eV_per_atom": -3.011, "structure_is_from": "the Materials Project"}, {"formula": "ErCl3", "space_group": "C2/m", "share_of_atoms": 0.242, "formation_energy_eV_per_atom": -2.635}], "energy_above_that_mixture_meV_per_atom": 6}, "measured": ["Measured at an unlisted temperature: a = 10.048 Å, b = 14.897 Å and c = 5.249 Å (Nikelski and Schleid, Zeitschrift für anorganische und allgemeine Chemie, 2003; COD 1510985). The relaxed volume is 1.3% smaller. In the measured cell, the relaxed fractional coordinates put every atom within 0.03 Å of its measured place.", "Measured: volume 17.85 Å³/atom (diffraction)."], "structure": {"cell": {"a": 9.99, "b": 14.765, "c": 5.257}, "sites": [["Er", "4g", 0.0299, 0.1211, 0], ["Er", "4g", 0.07, 0.6087, 0], ["B", "4g", 0.1972, 0.2669, 0], ["B", "4g", 0.2446, 0.9342, 0], ["O", "4g", 0.0617, 0.2757, 0], ["O", "4g", 0.128, 0.4634, 0], ["O", "4g", 0.1335, 0.9876, 0], ["O", "4g", 0.2125, 0.84, 0], ["O", "4g", 0.2425, 0.1803, 0], ["Cl", "4h", 0.0097, 0.1309, 0.5], ["Cl", "4h", 0.0859, 0.6108, 0.5]], "relaxed_in": "r²SCAN", "before_relaxation": {"source": "a measured one from the Crystallography Open Database", "space_group": "Pbam", "cell": {"a": 10.048, "b": 14.897, "c": 5.249}, "sites": [["Er", "4g", 0.0306, 0.1211, 0], ["Er", "4g", 0.0694, 0.6092, 0], ["B", "4g", 0.1981, 0.2678, 0], ["B", "4g", 0.2443, 0.9357, 0], ["O", "4g", 0.0637, 0.2758, 0], ["O", "4g", 0.128, 0.4637, 0], ["O", "4g", 0.1343, 0.9873, 0], ["O", "4g", 0.2128, 0.8405, 0], ["O", "4g", 0.243, 0.1814, 0], ["Cl", "4h", 0.0069, 0.131, 0.5], ["Cl", "4h", 0.0874, 0.6102, 0.5]]}}, "notes_on_the_results": {"notes": ["Through its 5 O and 2 Cl, Er1 shares edges with 1 Er and 2 B, and corners with 4 Er and 2 B. Through its 4 O and 2 Cl, Er2 shares an edge with 1 Er, and corners with 4 Er (Er–O/Cl–Er 128 to 173°) and 4 B. Through its 3 O, each B shares an edge with 1 Er, and corners with 3 Er and 1 B (B–O–B 127°).", "The formation energy is relative to hcp Er (taken without spin, though weak 5d moments would lower that metal by about 20 meV per atom in r²SCAN with 4f frozen), α-rhombohedral B, O₂ molecules and Cl₂ molecules.", "The relaxed crystal is itself among the listed phases, one from the Materials Project, and the Materials Project or the COD lists a sample in its space group.", "No moments survive from a start with parallel spins.", "The band gap is direct, at Γ."]}, "run_times": {"relaxation_and_ground_state": ["The learned potential PET-OMat, first guess at the structure, which DFT may not use (44 atoms): 12 s on 4 vCPUs (AMD EPYC).", "Our DFT code, r²SCAN single point, 2 runs (44 atoms): 15 s (16 k-points, spin-polarised) and 19 s (48 k-points) on 16 vCPUs (AMD EPYC).", "Our DFT code, r²SCAN relaxation (44 atoms, 16 k-points, 6 steps): 25 s on 16 vCPUs (AMD EPYC).", "Our DFT code, r²SCAN single point with band energies, 2 runs (44 atoms, 16 k-points): 18 s (bands at 15 k-points) and 26 s (bands at 36 k-points) on 16 vCPUs (AMD EPYC).", "Together these used 28 vCPU-minutes."]}}